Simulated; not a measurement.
{"formula": "La6AgTe8", "space_group": "R-3", "property": "relaxed structure and formation energy", "method": {"name": "r²SCAN+rVV10", "program": "dft", "known_error": "On compounds with a large volume per atom in our tests, it missed measured formation enthalpies by 0.06 eV per atom and volumes by 1.7% on average. Its competing phases and elements may have used any of our builds. Put on one zero, their energies agreed within 0.13 meV per atom in nine of ten, but about one magnetic run in fifty ended in another state."}, "notes": ["A learned potential took the relaxation's first steps, and DFT finished it. No distortion of lower symmetry was looked for, except any that an order of spins or orbitals brings, so the crystal may be unstable against one.", "The values with spin–orbit coupling rest on a further run, with no atom moved and the spins started along c. All the others leave it out.", "The hull is built from a list of measured and predicted phases of these elements, in the same method. Most of those were relaxed by a learned potential and then loosely by DFT, which in a few left the potential's cell as it was.", "In our tests the cohesive energies of 22 transition metals missed by 0.4 eV per atom on average, and a compound carries its elements' errors in proportion.", "The states at the Fermi level are averaged over about 0.1 eV.", "A label such as Te1 counts that element's sites, in the structure's order.", "The formation energy is relative to fcc Ag, double hcp La and trigonal Te.", "Our list of phases has no other structure of this formula, so none was compared."], "caution": "Some of these results are doubtful; see the notes after them.", "structure": {"cell": {"a": 9.496, "c": 19.273}, "sites": [["Ag", "3a", 0, 0, 0], ["La", "18f", 0.004, 0.3816, 0.9229], ["Te", "6c", 0, 0, 0.3328], ["Te", "18f", 0.0062, 0.2726, 0.0905]], "relaxed_in": "r²SCAN+rVV10", "before_relaxation": {"source": "a calculated one from the Alexandria database", "space_group": "R-3", "cell": {"a": 9.534, "c": 19.363}, "sites": [["Ag", "3a", 0, 0, 0], ["La", "18f", 0.0043, 0.3799, 0.9231], ["Te", "6c", 0, 0, 0.3333], ["Te", "18f", 0.0062, 0.2759, 0.0906]]}}, "values": {"formation_energy_eV_per_atom": -1.629, "energy_above_hull_meV_per_atom": 119, "cohesive_energy_eV_per_atom": 4.87, "band_gap_eV": 0.0, "states_at_fermi_level_per_eV_per_atom": 0.45, "unenhanced_sommerfeld_coefficient_mJ_per_K2_per_mol_of_atoms": 1.05, "density_g_per_cm3": 6.49, "volume_Å3_per_atom": 33.44, "magnetic_order": "ferromagnetic", "kind_of_order_is_decided_in_this_method": false, "net_moment_μB_per_formula_unit": 0.7, "formation_energy_with_spin_orbit_eV_per_atom": -1.622, "band_gap_with_spin_orbit_eV": 0.0, "dimensions_of_bonding": 3, "is_polar": false, "nearest_neighbours_Å": {"Ag–Te": 3.1, "La–Te": 3.2}, "neighbours": {"Ag": "6 Te at 3.10 Å [AgTe₆ octahedron]", "La": "7 Te at 3.20 to 3.40 Å and 1 La at 3.75 Å", "Te1": "6 La (3 at 3.29 and 3 at 3.35 Å)", "Te2": "1 Ag at 3.10 Å and 5 La at 3.20 to 3.40 Å"}, "shortest_distances_of_other_pairs_Å": {"Ag–La": 3.9}, "lowest_mixture_of_other_formulas": [{"formula": "La2Te3", "space_group": "Pnma", "share_of_atoms": 0.667, "formation_energy_eV_per_atom": -1.885, "structure_is_by_analogy": true}, {"formula": "LaTe", "space_group": "Fm-3m", "share_of_atoms": 0.267, "formation_energy_eV_per_atom": -1.842, "structure_is_from": "the Materials Project"}, {"formula": "Ag", "share_of_atoms": 0.067}], "energy_above_that_mixture_meV_per_atom": 119}, "notes_on_the_results": {"notes": ["Through its 6 Te, Ag shares faces with 6 La, and corners with 12 La. Through its 7 Te, La shares faces with 1 Ag and 3 La, edges with 7 La, and corners with 2 Ag and 6 La.", "The magnetic order is undecided, since the lowest states are too close to rank with confidence. DFT often gives a metal weak moments that the real one lacks, so this one's may not be real.", "Its states at the Fermi level have no value with spin–orbit coupling, since the ground state and the further runs with it and without it don't all have the same net moment, which may or may not be the coupling's doing."]}, "run_times": {"relaxation_and_ground_state": ["The learned potential PET-MAD, first guess at the structure, which DFT may not use (15 atoms): 10 s on 4 vCPUs (AMD EPYC).", "r²SCAN+rVV10 single point (15 atoms, 3×3×3 k-mesh, spin-polarised): 48 s on 4 vCPUs (Intel Xeon).", "r²SCAN+rVV10 single point, 13 runs: from 7 s (15 atoms, 81 k-points, light settings) to 4.6 min (15 atoms, 6×6×6 k-mesh, spin-polarised) on 16 vCPUs, summing to 14 min.", "r²SCAN+rVV10 relaxation, 2 runs (15 atoms, 80 k-points, 5 steps): 8 s and 47 s (spin-polarised) on 16 vCPUs.", "r²SCAN+rVV10 single point with band energies (15 atoms, 6×6×6 k-mesh, bands at 103 k-points, spin-polarised): 1.8 min on 16 vCPUs (Intel Xeon).", "r²SCAN+rVV10 single point with density of states (15 atoms, 50 k-points, 400-point k-mesh for the density of states, spin-polarised): 26 s on 16 vCPUs (Intel Xeon).", "r²SCAN+rVV10+SOC single point with density of states (15 atoms, 50 k-points, 400-point k-mesh for the density of states): 53 s on 16 vCPUs (AMD EPYC).", "Together these used 4.9 vCPU-hours."]}}